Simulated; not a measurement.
{"formula": "LiMg2Tl", "space_group": "Fm-3m", "property": "Seebeck coefficient against doping and temperature", "of": {"carriers": "holes"}, "method": {"name": "Boltzmann equation at a constant relaxation time, on HSE06's bands with spin–orbit coupling, as our own script fitted them to its levels and r²SCAN's", "program": "The DFT code and BoltzTraP2 26.3.1", "known_error": "In our tests on five undoped semimetals at 300 K, it had the wrong sign in two, and missed the measured coefficients by 8 to 79 μV/K, while it gave another, Fe₂VAl, a false gap of about 1 eV. In later tests with the DFT code on ScAs and WSi₂, whose bands overlap by over 1 eV, it had the right signs, and missed their small coefficients by up to 7 μV/K. Our only test on a doped crystal whose bands overlap by over 0.1 eV in r²SCAN was Cu₃SbSe₄, which is really a semiconductor, and there it missed measured coefficients by up to 370 μV/K."}, "notes": ["Each mass is that of one parabolic band with as many holes and the same conductivity or Seebeck coefficient. Those are of the holes alone, and count the undoped crystal's own among them.", "While one sign of carrier conducts, the coefficient depends on how the relaxation time changes with energy, and not on its length. The second set of values has scattering in proportion to the density of states, which in doped crystals missed measurements by more, nearly always falling short, and sometimes had the wrong sign. Among undoped semimetals it had the measured sign in CoSi, NbP, NbAs, TaAs and ScAs, but on r²SCAN's bands not in Fe₂VAl.", "Doping only moves the Fermi level in the static crystal's bands, which is crude at 10²¹ per cm³. Phonon drag and polarons are left out, and whether the crystal can be so doped or so heated isn't calculated.", "The remaining notes are on the crystal's structure and ground state.", "A real form can lie above another if it is made at high pressure or temperature. DFT can also misrank two forms, as r²SCAN puts rutile above anatase, and hcp Co above bcc."], "caution": "Some of these results are doubtful; see the notes after them.", "values": {"net_doping_per_cm3": [1e+18, 1e+19, 1e+20, 1e+21], "seebeck_coefficient_microvolt_per_K": {"300 K": [-7, -7, -7, -2], "600 K": [-12, -12, -12, -2], "900 K": [-16, -16, -15, -3]}, "seebeck_coefficient_with_scattering_by_density_of_states_microvolt_per_K": {"300 K": [0, 1, 1, 7], "600 K": [4, 4, 5, 16], "900 K": [9, 9, 10, 23]}, "conductivity_over_relaxation_time_1e18_per_ohm_m_s": {"300 K": [310, 310, 300, 290], "600 K": [310, 310, 310, 300], "900 K": [320, 320, 320, 310]}, "undoped_seebeck_coefficient_microvolt_per_K": {"300 K": -7, "600 K": -12, "900 K": -16}, "undoped_seebeck_coefficient_with_scattering_by_density_of_states_microvolt_per_K": {"300 K": 0, "600 K": 4, "900 K": 9}, "undoped_conductivity_over_relaxation_time_1e18_per_ohm_m_s": {"300 K": 310, "600 K": 310, "900 K": 320}, "undoped_carriers_of_each_sign_per_cm3": {"300 K": 1.4e+21, "600 K": 1.4e+21, "900 K": 1.5e+21}, "fermi_level_below_the_valence_band_top_eV": {"300 K": [0.66, 0.66, 0.67, 0.76], "600 K": [0.66, 0.66, 0.67, 0.76], "900 K": [0.67, 0.67, 0.68, 0.77]}, "conductivity_mass_in_electron_masses": {"300 K": [0.21, 0.21, 0.21, 0.23], "600 K": [0.22, 0.22, 0.22, 0.23], "900 K": [0.22, 0.22, 0.22, 0.23]}, "seebeck_mass_in_electron_masses": {"300 K": [0.64, 0.64, 0.64, 0.68], "600 K": [0.67, 0.67, 0.67, 0.71], "900 K": [0.69, 0.69, 0.69, 0.7]}, "overlap_of_these_bands_eV": 1.05}, "structure": {"cell": {"a": 6.909}, "sites": [["Li", "4a", 0, 0, 0], ["Mg", "8c", 0.25, 0.25, 0.25], ["Tl", "4b", 0.5, 0.5, 0.5]], "relaxed_in": "r²SCAN", "starting_structure": "a measured one from the Crystallography Open Database"}, "ground_state": {"method": "r²SCAN", "program": "dft", "energy_above_hull_meV_per_atom": 13, "magnetic_order": "none"}, "notes_on_the_results": {"notes": ["The bands are r²SCAN's, corrected by a fit to HSE06's own levels at 57 k-points. Near the edges the fit misses a point that is left out of it by about 4 meV, on average.", "The bands have an overlap of 1.05 eV, against an overlap of 1.02 eV in r²SCAN with spin–orbit coupling. A narrow gap or an overlap can change much with the method, and these results with it.", "Within 0.3 eV of their top, the valence bands have maxima at Γ (one valley, shared by 2 bands).", "BoltzTraP2 interpolated the bands from 646 k-points that symmetry leaves distinct, and misses further points in and around the overlap by about 4 meV.", "If the real crystal has a gap, even HSE06 may leave it too narrow or closed, since the structure was relaxed without one, which can move the bonds that set it.", "The undoped crystal's own electrons and holes change the coefficient by 10 μV/K or more up to 10²¹ per cm³ at 300 K, up to 10²¹ at 600 K and up to 10²¹ at 900 K, and the second set's often at heavier doping and lower temperature too. Those values, of which some even have their sign reversed, hang on the overlap, and on giving electrons and holes the same relaxation time.", "The undoped values hang on the overlap, and the coefficient above all on the assumption that electrons and holes have the same relaxation time. At 600 and 900 K the two sets disagree even in its sign, so the bands alone don't settle it.", "No doping that was calculated gives the coefficient the carriers' own sign, so they have no power factor.", "The remaining notes are on the crystal's structure and ground state.", "Another structure of this formula, one from Alexandria in space group Cmcm, lies 7 meV per atom below the crystal."]}, "run_times": {"this_property": ["r²SCAN+SOC single point with band energies, 4 runs (4 atoms, 9×9×9 k-mesh): from 9 s (bands at 5 k-points) to 13 s (bands at 29 k-points) on 4 vCPUs (Intel Xeon), summing to 44 s.", "r²SCAN+SOC single point with band energies, 3 runs (4 atoms, 9×9×9 k-mesh): from 7 s (bands at 248 k-points) to 10 s (bands at 250 k-points) on 16 vCPUs, summing to 27 s.", "Gaussian-process model of a hybrid's correction to the bands, 3 runs: 1 to 2 s each on 4 vCPUs (AMD EPYC), summing to 5 s.", "HSE06+SOC single point with band energies, 2 runs (4 atoms, 5×5×5 k-mesh, light settings): 14 s (bands at 20 k-points) and 33 s (bands at 27 k-points) on 16 vCPUs (AMD EPYC).", "BoltzTraP2, band interpolation and Boltzmann transport (4 atoms, 6 bands, 646 irreducible k-points): 23 s on 4 vCPUs (AMD EPYC).", "BoltzTraP2, band interpolation and search for valleys (4 atoms, 6 bands, 646 irreducible k-points): 23 s on 4 vCPUs (AMD EPYC).", "Together these used 26 vCPU-minutes."]}}